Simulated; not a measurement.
{"material": "amorphous SiO₂/largely crystalline HfO₂ with an oxide layer of 75% Mo and 25% Te", "family": "dipole layers between amorphous silica and largely crystalline hafnia", "design": {"dopant": "Te", "codopant": "Mo", "share": 75}, "added_cations_1e14_per_cm2": {"Mo": 5.44, "Te": 1.81}, "method": "Learned potentials made this structure. NEP89 quenched the two films, and PET-MAD relaxed them, and then, with every mass set to 25 u, melted the middle of the stack at 5000 K, held it at 3200 K for 4.5 ps, cooled it to 1400 K in 9 ps and then to 100 K, and relaxed it. r²SCAN at 500 eV (PAW, Γ point, dipole correction) then relaxed it for up to 12 steps, towards 0.12 eV/Å. Atoms tagged 0 stayed where the potentials put them, and those tagged 2 moved as one body. The undoped stacks' and crystalline oxides' values were calculated beforehand in the DFT code, with the same PAW files. A threshold shift is the vacuum step of a blank, which is the same stack with a layer of HfO₂, less this stack's.", "check_against_measurements": "This method missed its check: for six elements, differences between mean shifts were 0.32 V off, where 0.25 was allowed and predicting no change gives 0.44. That supports a large change's direction, and not its size. The other quantities are unchecked. No measured shift was compared for Mo. No measured shift was compared for Te.", "limits": "There is no silicon channel, gate metal or fixed charge, and the layer was put at the interface by hand. The potentials have no explicit long-range electrostatics. PET-MAD's energies favour large dipoles more than r²SCAN's do, so it probably exaggerates differences between layers. The slab's free faces can set its gap. The melt's height is fixed by an assumed volume for each oxide, which the added thickness mostly repeats.", "note": "This is one small glass. Its step scatters from glass to glass by 0.6 to 1.2 V, depending on the layer, so only the mean of many is a prediction. A state's shares are as the DFT code divides it among the atoms, and another division would give other shares.", "zero_of_the_shifts": "The blank only adds HfO₂ to HfO₂, which should shift nothing, yet its vacuum step lies 0.26 ± 0.05 V from that of the stack with no layer, for an unknown cause. So the zero of these shifts is unsure by about that much, and those from the blank were mostly more negative than the measured ones.", "threshold_shift_of_all_cells_V": {"mean": -0.479, "standard_error": 0.072, "cells": 123, "mean_from_the_stack_with_no_layer": -0.195}, "r2SCAN": {"vacuum_step_hafnia_less_silica_eV": -2.187, "slab_gap_eV": 1.314, "highest_filled_state_shares": {"O": 0.95, "Si": 0.05, "Hf": 0.0, "Mo": 0.0, "Te": 0.0}, "lowest_empty_state_shares": {"O": 0.35, "Si": 0.0, "Hf": 0.05, "Mo": 0.6, "Te": 0.0}, "threshold_shift_V": 0.326, "largest_force_left_eV_per_angstrom": 0.061, "dopants": {"Mo": {"effective_coordination_number": 4.51, "oxygen_bond_angstrom": 1.835, "share_of_its_oxygens_on_Si": 0.03, "share_of_its_oxygens_on_Hf": 0.87}, "Te": {"effective_coordination_number": 2.97, "oxygen_bond_angstrom": 1.896, "share_of_its_oxygens_on_Si": 0.5, "share_of_its_oxygens_on_Hf": 0.67}}, "Si_O_Si_bridges": 46, "oxygens_on_one_Si": 5, "O_O_bonds": 0}, "structure_from_the_learned_potentials": {"cell_angstrom": [10.5, 10.5, 31.0], "elements": "O O O O Si O Si O O O O O Si O O Si Si Si O Si Si O O O Si O Si O O Si O O O Si O O O O O Si Si O O Si O O O O O Si Si O O O O O O Si Si O Si O O O Si Si O O Si O O Si O Hf Hf O O O O O O O O O O O O Hf O O Hf Hf O O O Hf Hf O O Hf O Hf Hf O Hf Hf Hf Hf O O Hf O Hf O O O O O O O O O O Hf O O O O Hf Hf Hf Hf O O O O Hf O Hf O O Hf O O O O Mo O Te O Mo O Mo O O O O O O Mo O O O O O O O O O Mo Mo O Te O", "tags": "010011110010000101000110111100010010000011101100100010111111000110101101212112222211122112221222111211121121112222121111211121222112122222212111111111111111111111111111111111", "positions_angstrom": [[7.958, 3.794, 7.855], [6.449, 10.122, 12.262], [5.118, 6.359, 5.555], [9.864, 5.05, 6.304], [2.962, 9.539, 10.092], [0.906, 2.86, 10.05], [3.116, 4.427, 11.177], [4.614, 9.699, 19.755], [9.252, 0.925, 8.006], [0.346, 1.408, 5.873], [4.664, 4.58, 11.674], [6.62, 9.999, 7.869], [1.799, 3.466, 8.817], [5.679, 4.941, 7.643], [5.818, 0.955, 5.696], [9.956, 8.287, 13.594], [1.825, 1.175, 6.551], [5.602, 8.859, 11.651], [1.164, 7.209, 6.762], [4.845, 2.131, 6.246], [5.746, 4.946, 6.011], [6.437, 3.774, 9.892], [5.954, 2.119, 11.78], [1.703, 10.051, 6.556], [1.698, 1.901, 11.167], [4.067, 9.164, 11.403], [7.033, 7.394, 13.833], [9.534, 4.972, 12.986], [5.318, 7.782, 7.884], [0.31, 5.913, 7.336], [3.46, 8.271, 6.21], [2.639, 3.04, 11.886], [8.858, 8.914, 9.035], [5.643, 9.071, 8.818], [1.877, 8.547, 10.99], [2.117, 8.838, 8.635], [7.311, 4.863, 5.546], [4.976, 3.59, 5.494], [1.847, 2.175, 7.839], [2.095, 8.552, 7.036], [9.267, 7.421, 9.61], [10.032, 9.78, 13.004], [7.491, 0.691, 10.038], [9.296, 1.217, 6.377], [8.501, 7.712, 13.184], [3.136, 4.055, 9.569], [4.357, 10.012, 9.136], [9.771, 6.56, 8.361], [6.293, 8.54, 10.195], [6.4, 3.652, 8.327], [5.002, 7.804, 6.284], [8.697, 2.614, 5.8], [8.085, 6.543, 10.426], [8.28, 0.032, 5.827], [9.936, 0.185, 10.5], [8.459, 1.35, 12.363], [2.251, 5.8, 11.479], [8.831, 0.055, 9.319], [7.061, 0.942, 11.604], [0.725, 7.413, 13.073], [6.719, 10.214, 6.231], [3.318, 1.574, 5.973], [5.481, 2.404, 7.756], [0.621, 1.551, 12.325], [9.88, 0.57, 12.082], [8.514, 4.124, 6.358], [2.388, 0.596, 10.501], [6.064, 8.851, 5.607], [5.968, 3.686, 11.417], [5.901, 7.656, 12.701], [1.253, 4.799, 8.068], [1.34, 7.187, 11.573], [6.33, 2.48, 23.682], [3.522, 9.53, 21.397], [7.795, 2.477, 25.075], [2.382, 3.744, 21.447], [10.315, 2.31, 20.219], [1.077, 5.98, 23.685], [1.078, 9.484, 23.682], [1.08, 2.483, 23.692], [9.053, 9.493, 23.484], [3.842, 7.734, 25.441], [7.84, 0.723, 21.844], [1.652, 9.39, 20.532], [2.348, 1.075, 21.265], [6.648, 4.225, 25.504], [3.805, 9.494, 23.485], [5.86, 0.769, 19.238], [4.855, 4.07, 21.883], [3.84, 4.232, 25.451], [5.218, 7.728, 23.975], [7.8, 5.977, 25.073], [4.932, 1.64, 17.618], [1.403, 7.733, 25.494], [9.056, 2.481, 23.492], [5.212, 0.73, 23.974], [6.219, 4.392, 20.22], [10.054, 3.854, 17.824], [7.033, 5.884, 14.348], [10.462, 0.733, 23.977], [2.654, 7.566, 21.461], [6.101, 7.94, 20.14], [0.715, 0.561, 19.741], [6.653, 7.728, 25.5], [3.416, 5.642, 21.44], [7.985, 4.17, 14.375], [7.8, 9.482, 25.071], [8.576, 2.712, 21.367], [7.122, 9.739, 20.021], [7.661, 2.015, 17.464], [2.55, 5.98, 25.071], [6.327, 9.479, 23.685], [2.548, 2.481, 25.079], [9.087, 4.232, 25.448], [10.164, 4.375, 21.806], [1.396, 0.73, 25.503], [10.267, 0.315, 21.809], [4.812, 5.934, 20.15], [10.346, 7.627, 21.769], [4.794, 0.817, 21.881], [9.087, 0.729, 25.449], [6.895, 2.33, 20.171], [4.39, 2.53, 19.9], [8.781, 5.986, 21.375], [6.644, 0.73, 25.5], [9.645, 9.598, 19.8], [3.838, 0.733, 25.447], [1.399, 4.234, 25.506], [10.465, 7.733, 23.972], [8.398, 5.447, 18.046], [0.398, 4.236, 19.767], [10.464, 4.23, 23.98], [4.374, 9.165, 16.227], [9.054, 5.983, 23.488], [9.092, 7.734, 25.441], [3.807, 5.978, 23.488], [2.549, 9.485, 25.069], [3.805, 2.485, 23.493], [5.212, 4.226, 23.979], [8.673, 4.245, 19.792], [6.329, 5.976, 23.689], [5.986, 3.212, 16.701], [5.05, 8.037, 21.83], [10.092, 6.276, 16.973], [9.406, 2.485, 15.238], [10.004, 8.42, 15.203], [2.937, 2.496, 17.576], [6.771, 8.352, 15.132], [8.971, 4.957, 11.222], [1.792, 5.775, 20.192], [3.582, 2.366, 21.467], [10.22, 1.02, 17.732], [5.896, 8.705, 16.77], [9.989, 6.266, 19.682], [6.447, 4.498, 18.216], [7.867, 8.019, 21.585], [8.034, 4.39, 16.353], [7.475, 4.381, 21.894], [10.438, 6.918, 10.709], [8.68, 9.728, 21.367], [6.574, 10.14, 17.555], [6.433, 3.067, 14.766], [2.333, 1.002, 18.621], [7.294, 6.254, 19.922], [5.49, 7.634, 18.161], [7.934, 7.471, 17.447], [4.076, 3.776, 16.783], [2.028, 3.624, 18.665], [1.946, 2.207, 16.253], [9.348, 2.376, 16.991], [1.074, 7.536, 20.271], [7.29, 4.335, 12.153], [9.734, 8.089, 17.061], [1.202, 7.92, 18.597]]}, "structure_after_r2SCAN": {"cell_angstrom": [10.5, 10.5, 31.0], "elements": "O O O O Si O Si O O O O O Si O O Si Si Si O Si Si O O O Si O Si O O Si O O O Si O O O O O Si Si O O Si O O O O O Si Si O O O O O O Si Si O Si O O O Si Si O O Si O O Si O Hf Hf O O O O O O O O O O O O Hf O O Hf Hf O O O Hf Hf O O Hf O Hf Hf O Hf Hf Hf Hf O O Hf O Hf O O O O O O O O O O Hf O O O O Hf Hf Hf Hf O O O O Hf O Hf O O Hf O O O O Mo O Te O Mo O Mo O O O O O O Mo O O O O O O O O O Mo Mo O Te O", "tags": "010011110010000101000110111100010010000011101100100010111111000110101101212112222211122112221222111211121121112222121111211121222112122222212111111111111111111111111111111111", "positions_angstrom": [[7.958, 3.794, 7.855], [6.464, 10.154, 12.266], [5.118, 6.359, 5.555], [9.864, 5.05, 6.304], [2.976, 9.548, 10.093], [0.922, 2.88, 10.061], [3.16, 4.437, 11.15], [5.302, 10.305, 19.738], [9.252, 0.925, 8.006], [0.346, 1.408, 5.873], [4.706, 4.606, 11.656], [6.62, 9.999, 7.869], [1.799, 3.466, 8.817], [5.679, 4.941, 7.643], [5.818, 0.955, 5.696], [10.055, 8.346, 13.536], [1.825, 1.175, 6.551], [5.632, 8.883, 11.654], [1.164, 7.209, 6.762], [4.845, 2.131, 6.246], [5.746, 4.946, 6.011], [6.478, 3.77, 9.897], [6.022, 2.165, 11.828], [1.703, 10.051, 6.556], [1.742, 1.924, 11.163], [4.097, 9.182, 11.41], [7.137, 7.487, 13.818], [9.666, 5.023, 12.791], [5.318, 7.782, 7.884], [0.31, 5.913, 7.336], [3.46, 8.271, 6.21], [2.702, 3.05, 11.87], [8.858, 8.914, 9.035], [5.643, 9.071, 8.818], [1.916, 8.552, 10.994], [2.117, 8.838, 8.635], [7.311, 4.863, 5.546], [4.976, 3.59, 5.494], [1.847, 2.175, 7.839], [2.095, 8.552, 7.036], [9.294, 7.439, 9.604], [10.174, 9.819, 12.936], [7.507, 0.705, 10.05], [9.296, 1.217, 6.377], [8.581, 7.818, 13.13], [3.157, 4.044, 9.547], [4.357, 10.012, 9.136], [9.771, 6.56, 8.361], [6.308, 8.554, 10.196], [6.4, 3.652, 8.327], [5.002, 7.804, 6.284], [8.697, 2.614, 5.8], [8.109, 6.559, 10.412], [8.28, 0.032, 5.827], [9.965, 0.216, 10.467], [8.507, 1.347, 12.37], [2.281, 5.801, 11.438], [8.833, 0.058, 9.313], [7.1, 0.967, 11.617], [0.782, 7.405, 13.056], [6.719, 10.214, 6.231], [3.318, 1.574, 5.973], [5.481, 2.404, 7.756], [0.649, 1.61, 12.313], [9.935, 0.607, 12.04], [8.514, 4.124, 6.358], [2.406, 0.608, 10.5], [6.064, 8.851, 5.607], [6.02, 3.72, 11.429], [5.965, 7.696, 12.721], [1.253, 4.799, 8.068], [1.374, 7.187, 11.543], [6.926, 3.06, 23.658], [4.167, 10.1, 21.351], [8.391, 3.058, 25.05], [2.986, 4.32, 21.499], [10.915, 2.883, 20.189], [1.673, 6.56, 23.661], [1.673, 10.065, 23.658], [1.676, 3.063, 23.667], [9.649, 10.073, 23.46], [4.437, 8.314, 25.417], [8.44, 1.211, 21.794], [2.302, 9.956, 20.501], [2.943, 1.672, 21.203], [7.243, 4.806, 25.48], [4.4, 10.074, 23.461], [6.639, 1.263, 19.08], [5.459, 4.646, 21.89], [4.435, 4.812, 25.427], [5.813, 8.308, 23.951], [8.396, 6.557, 25.049], [5.433, 2.115, 17.651], [1.998, 8.313, 25.47], [9.651, 3.061, 23.468], [5.807, 1.31, 23.95], [6.767, 4.907, 20.229], [10.539, 4.241, 17.784], [7.224, 5.989, 14.362], [11.057, 1.313, 23.952], [3.239, 8.126, 21.452], [6.708, 8.466, 20.092], [1.303, 1.103, 19.763], [7.248, 8.308, 25.476], [3.994, 6.211, 21.421], [8.333, 4.357, 14.332], [8.396, 10.062, 25.046], [9.192, 3.239, 21.347], [7.832, 10.225, 19.89], [8.116, 2.41, 17.602], [3.145, 6.56, 25.046], [6.923, 10.06, 23.661], [3.144, 3.062, 25.055], [9.683, 4.812, 25.424], [10.759, 4.944, 21.779], [1.991, 1.31, 25.479], [10.858, 0.927, 21.786], [5.402, 6.494, 20.151], [10.916, 8.3, 21.768], [5.382, 1.426, 21.869], [9.682, 1.31, 25.425], [7.509, 2.855, 20.166], [4.975, 3.25, 19.872], [9.356, 6.555, 21.357], [7.24, 1.31, 25.476], [10.321, 10.089, 19.806], [4.433, 1.313, 25.423], [1.995, 4.814, 25.482], [11.06, 8.313, 23.948], [8.883, 5.852, 17.975], [0.972, 4.815, 19.731], [11.059, 4.81, 23.956], [4.675, 9.712, 16.302], [9.65, 6.563, 23.464], [9.687, 8.314, 25.417], [4.403, 6.558, 23.464], [3.144, 10.065, 25.045], [4.4, 3.065, 23.469], [5.808, 4.807, 23.955], [9.297, 4.822, 19.759], [6.924, 6.556, 23.665], [6.462, 3.647, 16.725], [5.662, 8.623, 21.787], [10.668, 6.649, 17.043], [9.806, 2.778, 15.248], [10.086, 8.521, 15.139], [3.432, 2.995, 17.548], [6.897, 8.474, 15.11], [8.949, 4.939, 11.086], [2.393, 6.33, 20.159], [4.194, 2.939, 21.427], [10.722, 1.469, 17.759], [6.204, 9.154, 16.708], [10.608, 6.877, 19.738], [6.971, 4.971, 18.219], [8.42, 8.548, 21.58], [8.502, 4.729, 16.306], [8.087, 4.915, 21.852], [10.47, 6.952, 10.682], [9.304, 10.23, 21.341], [7.094, 10.545, 17.371], [6.862, 3.221, 14.828], [2.892, 1.507, 18.583], [7.867, 6.766, 19.892], [5.953, 8.137, 18.152], [8.487, 7.875, 17.456], [4.582, 4.247, 16.74], [2.552, 4.156, 18.625], [2.418, 2.72, 16.239], [9.806, 2.772, 17.006], [1.666, 8.11, 20.246], [7.354, 4.407, 12.131], [10.245, 8.448, 17.002], [1.827, 8.437, 18.577]]}, "run_times": ["melt and quench of 2 cells with the learned potential PET-MAD, 64 runs (174 atoms): 2,649 to 7,517 s each on 4 vCPUs (AMD EPYC, Intel Xeon).", "r²SCAN relaxation, 128 runs (174 atoms): 119 to 996 s each on 16 vCPUs (AMD EPYC, Intel Xeon).", "HSE06 single point, 4 runs (174 atoms): 611 to 1,104 s each on 16 vCPUs (AMD EPYC, Intel Xeon)."]}